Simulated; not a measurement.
{"formula": "In2AlSb3", "space_group": "I-4m2", "property": "effective masses", "method": {"name": "r²SCAN+rVV10 without spin–orbit coupling or phonons, as the bare bands' conductivity masses, averaged over each edge's carriers at 300 K", "program": "The DFT code and BoltzTraP2 26.3.1", "known_error": "In our tests against HSE06 with spin–orbit coupling, r²SCAN's mean masses were 8% off for the electrons of 12 semiconductors and 13% off for the holes of nine, which were mostly too light."}, "notes": ["A carrier's mass is the harmonic mean over directions.", "The distance to the next band is the least at one k-point, among the states within 0.1 eV of the edge.", "Spin–orbit coupling on its heavy atoms can change the masses markedly.", "Spin–orbit coupling splits a degenerate valence top, and can make the holes' density-of-states mass lighter.", "The remaining notes are on the crystal's structure and ground state.", "Without spin–orbit coupling, a narrow gap in r²SCAN+rVV10 of a compound of Sb, Te, Hg or Tl can be too wide as well as too narrow.", "With spin–orbit coupling a gap in r²SCAN+rVV10 is usually too narrow, so it needn't be nearer the real one than the gap without."], "values": {"electron_mass_mₑ": 0.055, "electron_masses_by_direction_mₑ": {"in the ab plane": 0.05, "along c": 0.066}, "electron_density_of_states_mass_mₑ": 0.05, "effective_density_of_conduction_states_at_300_K_per_cm3": 2.8e+17, "conduction_bottom_at": "Γ", "distance_to_the_next_conduction_band_eV": 0.64, "hole_mass_mₑ": 0.31, "hole_masses_by_direction_mₑ": {"in the ab plane": 0.29, "along c": 0.36}, "hole_density_of_states_mass_mₑ": 0.71, "effective_density_of_valence_states_at_300_K_per_cm3": 1.5e+19, "valence_top_at": "Γ", "distance_to_the_next_valence_band_eV": 0.0}, "structure": {"cell": {"a": 4.519, "c": 19.212}, "sites": [["In", "4e", 0, 0, 0.3365], ["Al", "2a", 0, 0, 0], ["Sb", "2c", 0, 0.5, 0.25], ["Sb", "4f", 0, 0.5, 0.5761]], "relaxed_in": "r²SCAN+rVV10", "starting_structure": "a calculated one, made by putting other elements into a structure from the Materials Project or the Crystallography Open Database and relaxing it with the learned potential PET-OMat"}, "ground_state": {"method": "r²SCAN+rVV10", "program": "dft", "energy_above_hull_meV_per_atom": 8, "magnetic_order": "none"}, "notes_on_the_results": {"notes": ["Two bands meet at the valence top."]}, "run_times": {"this_property": ["r²SCAN+rVV10 single point with band energies (6 atoms, 147 k-points, bands at 30 k-points): 14 s on 4 vCPUs (AMD EPYC).", "r²SCAN+rVV10 single point with band energies, 5 runs (6 atoms, 147 k-points): from 6 s (bands at 122 k-points) to 19 s (bands at 252 k-points) on 16 vCPUs (AMD EPYC), summing to 64 s.", "BoltzTraP2, band interpolation and Boltzmann transport (6 atoms, 4 bands, 618 irreducible k-points): 14 s on 4 vCPUs (Intel Xeon).", "Together these used 19 vCPU-minutes."]}}